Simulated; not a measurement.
{"formula": "Gd3Pt2In3", "space_group": "P-62m", "property": "Mössbauer parameters", "of": {"nucleus": "155Gd"}, "method": {"name": "r²SCAN", "program": "dft", "known_error": "In our tests its isomer shifts missed 17 measured ones by 0.02 mm/s on average, of a range of 0.7."}, "notes": ["The parameters are for atoms at rest. Velocities are for the γ ray of 86.5 keV. The coupling is eQVzz, for the ground level's tabulated quadrupole moment Q of +1270 mb (Stone, IAEA, INDC(NDS)-0833, 2021).", "The isomer shift is against a source in SmPd₃, from the density at the nucleus by a straight line that is fitted to the measured shifts of 17 sites. Thirteen of those sites are in closely related silicides, and none is in an oxide. In our tests on three metals, Vzz was 0.4 to 1.6 times the measured one.", "Spin–orbit coupling is left out, which can move the gradients at and beside Gd, Pt and In. In our tests it moved some heavy elements' by next to nothing, and Bi's in Bi₂Se₃ by over half.", "The gradients are those of the magnetic state, whose order, uneven filling of the orbitals or slight distortion can give a site a gradient or an asymmetry that the structure's symmetry forbids.", "The remaining notes are on the crystal's structure and ground state.", "r²SCAN can choose the wrong magnetic order in a metal."], "caution": "The crystal's structure or ground state is in some doubt; see the notes after the results.", "values": {"sites": {"Gd": {"isomer_shift_mm_per_s": 0.35, "quadrupole_coupling_mm_per_s": 5.18, "Vzz_1e21_V_per_m2": 11.8, "asymmetry": 0.14, "Vzz_axis": "at right angles to c"}}}, "structure": {"cell": {"a": 7.709, "c": 3.704}, "sites": [["Gd", "3f", 0.4207, 0, 0], ["Pt", "2d", "1/3", "2/3", 0.5], ["In", "3g", 0.7693, 0, 0.5]], "relaxed_in": "r²SCAN", "starting_structure": "a calculated one from the Open Quantum Materials Database"}, "ground_state": {"method": "r²SCAN", "program": "dft", "energy_above_hull_meV_per_atom": 26, "magnetic_order": "antiferromagnetic"}, "notes_on_the_results": {"notes": ["No hyperfine field is given, since in our tests at Eu and Gd its contact part was 3 to 8 times the whole measured field.", "The remaining notes are on the crystal's structure and ground state.", "A non-collinear magnetic order, of which none was calculated, is likely to be lower."]}, "run_times": {"this_property": ["r²SCAN single point with electric field gradients, 2 runs (16 atoms, spin-polarised): 40 s (245 k-points) and 4.4 min (576 k-points) on 16 vCPUs."]}}